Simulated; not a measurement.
{"reaction": "[Ag(Me-amd)]2 → 2 Ag(Me-amd)", "what": "Splitting the dimer of (N,N'-dimethylacetamidinato)silver, in the gas", "ligands": {"Me-amd": "N,N'-dimethylacetamidinato"}, "about": "Each species is calculated as one uncharged molecule in vacuum, in its lowest form found, whatever its form in a real solid, liquid or vapour. Molecules are chosen to fill series, and some have never been made.", "series": ["Splitting the dimer of M(Me-amd), in the gas", "Splitting the dimer of AgZ, in the gas"], "method": {"program": "The DFT code, in Gaussian basis sets, with all electrons and scalar relativity (X2C).", "structures": "Shapes, conformers and spins were searched with the learned potential OrbMol-v2. The lowest few of each spin were then relaxed in PBE0-D3(BJ), which also gave the harmonic vibrations. That used x2c-TZVPPall on C and H, and the energies' basis on other atoms.", "energies": "Single points on those structures, each with a search for lower electronic states, in x2c-TZVPPall (quadruple zeta from K on) with added diffuse functions, and with no counterpoise correction. Open shells are unrestricted, and so is a singlet where that lowers it. Each species has the spin that is lowest in ωB97M-V, which is the main method. ωB97M(2) is a double hybrid. Its second-order term can fail badly for a partly filled d shell, above all in the first row.", "CCSD(T)": "On restricted Hartree–Fock orbitals, in x2c-TZVPPall, plus MP2's change on going to x2c-QZVPPall with added diffuse functions. Hf to Hg instead have cc-pwCVTZ-PP and cc-pwCVQZ-PP, with core potentials. The valence is correlated, with any shells just under it, and the rest is frozen. It isn't extrapolated to a complete basis.", "thermal_terms": "An ideal gas at 1 bar, of rigid rotors with PBE0-D3(BJ)'s unscaled harmonic vibrations. The entropy of modes under about 100 cm⁻¹ is damped by Grimme's formula. Only one conformer counts, so entropies and free energies of floppy molecules are rough. All the methods share these terms, and the spin–orbit shift.", "charges_and_bond_orders": "Intrinsic charges and spin populations come from the DFT code's own form of intrinsic atomic orbitals, and bond orders are Wiberg–Mayer indices in similar orbitals.", "spin_orbit_coupling": "Its shift is that of self-consistent two-component PBE0, in a triple-zeta basis with spin–orbit core potentials on heavy atoms. A light degenerate radical has its first-order lowering instead, and a free F, Cl or Br atom has its hydride's shift plus that lowering (an atom's from the DFT code's built-in PBE atom)."}, "check_against_measurements": "This reaction counts as unchecked, as the check had too few cases like it. On 20 measured enthalpies of splitting dimers (halides of Li, Na, K, Al, Ga, In, Sn and Fe, and Al2Me6), ωB97M-V is off by a mean of 5 kJ/mol (3.1%), and passes the marks that were set beforehand.", "check_of_the_search": "Of 139 random reactions that were searched again, with 2.5 times the effort and other random starts, 0 of 263 species and 2 of 32 saddles came out over 4 kJ/mol lower. The largest fall in a barrier was 41 kJ/mol (13%). The reaction enthalpies moved by a mean of 0.1 kJ/mol (0.04%). That leaves out 1 whose repeat hadn't ended.", "doubts": ["Some of these results are doubtful; see the notes after them."], "products_less_reactants": {"enthalpy_at_298_K_kJ_per_mol": {"ωB97M-V": 284.9, "PBE0-D3(BJ)": 300.0, "r²SCAN-D4": 324.9, "ωB97M(2)": 314.1, "CCSD(T)": 319.2}, "agreement": "The 5 values agree on its sign. They span 40 kJ/mol, or 14% of ωB97M-V's.", "its_parts_kJ_per_mol": {"ωB97M-V electronic energy": 295.1, "spin–orbit shift": 1.1, "PBE0-D3(BJ) zero-point energy": -13.4, "heating to 298 K": 2.0}, "PBE0-D3(BJ)_entropy_at_298_K_J_per_mol_K": 232, "ωB97M-V_Gibbs_energy_at_1_bar_kJ_per_mol": {"298 K": 216, "500 K": 167, "700 K": 119}, "D3(BJ)_dispersion's_part_of_PBE0's_value_kJ_per_mol": 23.9}, "ceilings_on_the_rate": {"method": "A rough ceiling, as no path was searched: the equilibrium constant, times the rate at which the two products would rejoin if every collision of hard spheres 5 Å across did so, and at most kT/h. A barrier to rejoining, a change of spin or the need to line up makes the real rate lower, perhaps by powers of ten. It's the forward rate alone, in the high-pressure limit, so a small molecule at a reactor's pressure can be far slower, and a surface far faster. The rates aren't checked against measurements, and an error of 10 kJ/mol changes one 8-fold at 300 °C. The methods share their entropies, whose error can be tenfold too, and isn't in the spread.", "200 °C": {"log10_of_the_rate_per_s": {"ωB97M-V": -9.9, "PBE0-D3(BJ)": -11.5, "r²SCAN-D4": -14.3, "ωB97M(2)": -13.1, "CCSD(T)": -13.7}, "spread_across_methods_in_powers_of_ten": 4.4, "in_ωB97M-V": {"set_by": "the products' parting", "ΔH_kJ_per_mol": 283, "log10_of_the_prefactor_of_exp(−ΔH/RT)_per_s": 21.4}}, "300 °C": {"log10_of_the_rate_per_s": {"ωB97M-V": -4.4, "PBE0-D3(BJ)": -5.8, "r²SCAN-D4": -8.0, "ωB97M(2)": -7.1, "CCSD(T)": -7.5}, "spread_across_methods_in_powers_of_ten": 3.6, "in_ωB97M-V": {"set_by": "the products' parting", "ΔH_kJ_per_mol": 282, "log10_of_the_prefactor_of_exp(−ΔH/RT)_per_s": 21.3}}, "400 °C": {"log10_of_the_rate_per_s": {"ωB97M-V": -0.5, "PBE0-D3(BJ)": -1.7, "r²SCAN-D4": -3.7, "ωB97M(2)": -2.8, "CCSD(T)": -3.2}, "spread_across_methods_in_powers_of_ten": 3.1, "in_ωB97M-V": {"set_by": "the products' parting", "ΔH_kJ_per_mol": 281, "log10_of_the_prefactor_of_exp(−ΔH/RT)_per_s": 21.2}}}, "species": [{"species": "[Ag(Me-amd)]2", "name": "(N,N'-dimethylacetamidinato)silver dimer", "formula": "C8H18Ag2N4", "spin": "singlet", "spins_tried": ["singlet", "quintet"], "starts_relaxed": {"by the learned potential": 86, "by DFT, until clearly higher": 3}, "in_PBE0-D3(BJ)": {"bonds_to_the_centre": [{"ligand": "Me-amd", "count": 2, "binds": "bridging", "distances_Å": {"Ag–N": [2.092, 2.093]}, "sum_of_those_bonds'_orders": 0.76, "ligand's_intrinsic_charge_e": -0.5}], "angles_degrees": {"N–Ag–N": [170]}, "distance_between_the_centres_Å": 2.671, "bond_order_between_the_centres": 0.07, "centre's_charge_e": {"intrinsic": 0.51, "Bader": 0.47}, "dipole_moment_D": 0.01, "highest_filled_level_eV": -5.21, "orbital_gap_eV": 4.86, "zero_point_energy_kJ_per_mol": 695.0, "entropy_at_298_K_J_per_mol_K": 587, "strongest_harmonic_infrared_bands_[cm⁻¹,km/mol]": [[1220, 100], [1433, 176], [1609, 1065], [2988, 470], [3042, 104]], "atoms_Å": "Ag 0.000 0.000 0.000; C 1.360 3.825 2.360; N 1.075 2.632 1.590; C 2.043 2.058 0.890; C 3.435 2.633 0.928; N 1.840 0.986 0.138; C 2.953 0.439 -0.609; H 0.433 4.196 2.794; H 2.048 3.644 3.195; H 1.773 4.640 1.754; H 3.665 3.122 -0.023; H 3.567 3.362 1.720; H 4.172 1.842 1.066; H 3.451 1.181 -1.244; H 3.720 -0.013 0.035; H 2.589 -0.348 -1.266; Ag -0.886 1.902 1.652; C -3.843 1.512 2.235; N -2.735 0.930 1.506; C -2.924 -0.168 0.792; C -4.281 -0.822 0.760; N -1.958 -0.733 0.081; C -2.258 -1.931 -0.672; H -3.508 2.431 2.714; H -4.222 0.862 3.034; H -4.689 1.782 1.591; H -4.706 -0.755 -0.244; H -4.983 -0.373 1.455; H -4.196 -1.883 0.998; H -3.083 -1.798 -1.383; H -2.511 -2.788 -0.033; H -1.383 -2.218 -1.253"}}, {"species": "Ag(Me-amd)", "name": "(N,N'-dimethylacetamidinato)silver", "formula": "C4H9AgN2", "spin": "singlet", "spins_tried": ["singlet", "triplet"], "starts_relaxed": {"by the learned potential": 30, "by DFT, until clearly higher": 3}, "in_PBE0-D3(BJ)": {"bonds_to_the_centre": [{"ligand": "Me-amd", "count": 1, "binds": "by 2 of its 2 possible donor atoms", "distances_Å": {"Ag–N": [2.251, 2.256]}, "sum_of_those_bonds'_orders": 0.65, "ligand's_intrinsic_charge_e": -0.6}], "angles_degrees": {"N–Ag–N": [60]}, "centre's_charge_e": {"intrinsic": 0.6, "Bader": 0.55}, "dipole_moment_D": 1.3, "highest_filled_level_eV": -5.08, "orbital_gap_eV": 3.11, "zero_point_energy_kJ_per_mol": 340.8, "entropy_at_298_K_J_per_mol_K": 410, "strongest_harmonic_infrared_bands_[cm⁻¹,km/mol]": [[1428, 167], [1582, 562], [2962, 156], [2971, 118], [3012, 66]], "atoms_Å": "Ag 0.000 0.000 0.000; C -0.159 -1.060 -3.373; N -0.472 -0.984 -1.975; C -1.410 -1.727 -1.418; C -2.230 -2.718 -2.195; N -1.611 -1.568 -0.121; C -2.604 -2.329 0.578; H -1.004 -0.794 -4.023; H 0.642 -0.354 -3.594; H 0.199 -2.051 -3.685; H -2.120 -3.715 -1.763; H -1.948 -2.759 -3.243; H -3.289 -2.459 -2.128; H -3.623 -2.166 0.198; H -2.419 -3.413 0.551; H -2.607 -2.035 1.628"}}], "notes_on_the_results": {"doubts": ["ωB97M-V's reaction energy is 34 kJ/mol below CCSD(T)'s 329 (both electronic), so the main value is unsure."], "remarks": ["The dimer is bridged by 2 Me-amd."]}, "run_times": ["search over shapes, conformers and spins, with the learned potential OrbMol-v2, 2 runs (16 to 32 atoms): 52 to 572 s each on 4 vCPUs (AMD EPYC, Intel Xeon).", "PBE0-D3(BJ) relaxations and vibrations, in the DFT code (32 atoms): 102 s on one H200.", "single points in four functionals, with PBE0's charges and bond orders, in the DFT code (32 atoms): 407 s on 16 vCPUs (AMD EPYC).", "PBE0-D3(BJ) relaxations and vibrations, in the DFT code (16 atoms): 294 s on 8 vCPUs (AMD EPYC).", "single points in four functionals, with PBE0's charges and bond orders, in the DFT code (16 atoms): 176 s on 8 vCPUs (AMD EPYC).", "PBE0 single points without and with spin–orbit coupling, in the DFT code (32 atoms): 41 s on 16 vCPUs (AMD EPYC).", "CCSD(T) in a triple-zeta basis, and MP2 in a quadruple-zeta one, in the DFT code (32 atoms): 97 s on one H200.", "PBE0 single points without and with spin–orbit coupling, in the DFT code (16 atoms): 28 s on 4 vCPUs (AMD EPYC).", "CCSD(T) in a triple-zeta basis, and MP2 in a quadruple-zeta one, in the DFT code (16 atoms): 328 s on 16 vCPUs (AMD EPYC)."]}